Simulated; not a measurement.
{"formula": "ScP3O9", "space_group": "Cc", "property": "band gap under pressure", "method": {"name": "r²SCAN, from cells of slightly less and more volume with the shape and atoms relaxed, at 0 K", "program": "dft", "known_error": "In our tests of r²SCAN on nine mostly stiff crystals without moments, the gap's dE/d ln V was on average 1.0 eV from the measured one and its dE/dP 7 meV per GPa, though a soft crystal's error per GPa can be many times that."}, "notes": ["The remaining notes are on the crystal's structure and ground state.", "The gap in r²SCAN is typically 20 to 30% too narrow, by our tests."], "caution": "The crystal's structure or ground state is in some doubt; see the notes after the results.", "structure": {"cell": {"a": 13.619, "b": 6.569, "c": 9.718, "beta": 127.13}, "sites": [["Sc", "4a", 0, 0.2358, 0], ["P", "4a", 0.1439, 0.1044, 0.829], ["P", "4a", 0.2417, 0.4329, 0.7285], ["P", "4a", 0.3543, 0.0851, 0.6691], ["O", "4a", 0.0397, 0.1228, 0.8393], ["O", "4a", 0.1285, 0.0444, 0.2018], ["O", "4a", 0.1536, 0.4182, 0.0952], ["O", "4a", 0.1709, 0.323, 0.7908], ["O", "4a", 0.2599, 0.2615, 0.6295], ["O", "4a", 0.2692, 0.067, 0.0145], ["O", "4a", 0.3621, 0.4905, 0.3824], ["O", "4a", 0.3974, 0.0217, 0.3318], ["O", "4a", 0.4488, 0.1678, 0.653]], "relaxed_in": "r²SCAN", "starting_structure": "a calculated one from the Materials Cloud three-dimensional crystals database, as copied in the data set Massive Atomic Diversity"}, "values": {"gap_slope_with_pressure_meV_per_GPa": 74.1, "gap_slope_with_log_volume_eV": -3.38, "least_direct_gap_slope_with_log_volume_eV": -3.99, "hydrostatic_bulk_modulus_GPa": 45.5}, "ground_state": {"method": "r²SCAN", "program": "dft", "energy_above_hull_meV_per_atom": 8, "band_gap_eV": 5.82, "magnetic_order": "none"}, "notes_on_the_results": {"notes": ["With 2% less and more volume (steps of 0.02 in ln V), and the shape and atoms relaxed, the pressure changes by +0.93 and −0.89 GPa, which is a bulk modulus of 45.5 GPa. Each 1% of volume changes a by 0.31%, b by 0.24% and c by 0.30%, and the angles too.", "The r²SCAN gap changes by +65 meV when squeezed and by −70 meV when stretched, so dE/d ln V is −3.38 eV and dE/dP is 74.1 meV per GPa.", "The least direct gap changes by +77 meV when squeezed and by −83 meV when stretched, so its dE/d ln V is −3.99 eV and its dE/dP is 87.6 meV per GPa.", "The remaining notes are on the crystal's structure and ground state.", "The crystal lies 8 meV per atom above another structure of this formula, one from the Materials Project in space group I-43d."]}, "run_times": {"this_property": ["r²SCAN relaxation in a fixed cell, 7 runs (26 atoms, 120 k-points): from 34 s (5 steps) to 70 s (4 steps) on 16 vCPUs, summing to 5.3 min.", "r²SCAN single point with band energies, 3 runs (26 atoms, bands at 49 k-points): from 14 s to 41 s (both of those: 36 k-points) on 16 vCPUs, summing to 70 s.", "Together these used 1.7 vCPU-hours."]}}